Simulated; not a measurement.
{"subject": "A step of wet etching: the Si–Si bond of SiH₂(OH)–SiF₃, attacked in water by F⁻, with 3 further water molecules", "context": "The cluster is a free molecule that stands for one site of silicon, with no lattice to hold it. The etchant is met in ammonium fluoride and buffered HF. Clusters and etchants are crossed systematically, so this needn't be a workable etch, and one step's rate isn't a film's etch rate.", "cluster_smiles": "O[SiH2:1][Si:2](F)(F)F", "etchant_smiles": "[F-:3]", "numbered_atoms": "1 is the centre, 2 leaves it, and 3 or an atom like it attacks. Protons on N, O, S and halogens are free to move, so the names are of the starting forms.", "total_charge": -1, "method": {"search": "A learned potential (OrbMol-v2), with a correction for the solvent that we fitted to DFT, searched at random for the complexes, intermediates and saddles, with protons passing directly or by way of the other molecules. It kept only paths on which the named etchant breaks the named bond, though a water may bind the centre too, and which leave the cluster's other bonds whole. So an attack by another of the molecules, on another bond or on a capping group may be faster. Most of that search ran on a quicker network that we taught to copy the potential, which then refined the lowest. All structures are closed shells, so no path by way of radicals, or of the solid's own electrons and holes, was searched.", "structures_and_vibrations": "B3LYP-D4 in PySCF, in a C-PCM continuum of water with SMD's radii (but at least 2 Å for metals), then converged the lowest candidates, followed each saddle downhill to both its ends by relaxations in short steps, and gave the vibrations, by differences of its forces. Its basis is def2-SVP on H to F, and def2-TZVP on heavier atoms without the main groups' f functions, with diffuse functions on N, chalcogens and halogens. Every structure, vibration and energy here is from DFT or beyond. ", "energies": "Final energies are single points by PySCF, in the def2-TZVPD basis with density fitting, in SMD's continuum of water at 25 °C, with SMD18's radii for Br and I and at least 2 Å for each metal. Elements past Kr have def2's scalar-relativistic core potentials, and there is no other relativity, no spin–orbit coupling and no counterpoise correction. The second continuum is C-PCM, with 1.2 times the van der Waals radii (1.32 Å for H, and at least 2.4 Å for metals) and no surface tensions. The values in a vacuum are on the same structures. There most ions with two or more negative charges don't bind their last electrons, which only the basis holds in. CCSD(T) is a composite estimate of its basis limit in a vacuum, with ωB97M-V's solvation energy added: Hartree–Fock in quadruple zeta, MP2's correlation extrapolated from triple and quadruple zeta (both by PySCF), and Psi4's DLPNO-CCSD(T) less its local MP2 in triple zeta, with its normal cut-offs, but for a tight one on pairs and looser ones on triples. The bases are jun-cc-pV(n+d)Z for H, B to F and Al to Cl, cc-pwCVnZ for the d block, and aug-cc-pwCVnZ less its highest diffuse shell for the heavier p block, with core potentials from Cu on. The d block's outer cores and the heavier p block's d shells are correlated, and other cores are frozen. On 14 small reactions of ours, the local approximation was 0.014 eV (0.6% of their mean size) from canonical CCSD(T) on average, and at most 0.04 eV (3%), and bound every complex a little too weakly.", "charges_and_bond_orders": "Charges, Wiberg's bond orders (both in intrinsic atomic orbitals) and frontier levels are ωB97M-V's in SMD. Atoms are numbered by their lines in that point's own structure, and angles are in degrees.", "free_energies": "A free energy adds to each method's energy the zero-point and thermal terms of a rigid rotor and harmonic oscillator, with Grimme's free-rotor entropy for soft modes, at 1 mol/L. Each state is the lowest arrangement that was found for it, with no symmetry number or entropy of conformers, so values are for one bond. Changes of conformer and of hydrogen bonds, the moves of protons away from an intermediate's centre or within the reactants' and products' complexes, and a metal's uptake of water are all taken to be fast.", "barriers_and_rates": "The barrier is the largest rise in free energy along the path, from the separate reactants, their complex, or any intermediate that is reached before that rise's top. B3LYP-D4, with estimated thermal terms, judges which minima off the path are so reached. But where such a minimum seemed deep enough to raise the barrier, and its way in lay within about 30 kJ/mol of that top, ωB97M-V at 25 °C settles it for all methods. Every method's barrier is along the path that is lowest by ωB97M-V, which needn't be its own lowest. Rates are Eyring's, with no tunnelling or recrossing. The continuum is that of pure water at 25 °C at every temperature, which is a rough stand-in for a hot or concentrated bath, and its own entropy is counted in the energy. Bringing molecules together costs a gas's entropy here, so a barrier from the separate reactants probably grows too fast with temperature, by roughly 15 kJ/mol in 100 K, and these rates give no reliable activation energy."}, "known_errors": "These calculations missed their check against measurements, in every method. On 31 measured rates of molecules in water, ωB97M-V's barriers are 13 kJ/mol (17%) off on average, which is over a hundredfold in rate. It orders 49 of 53 clearly different pairs of molecules' rates rightly, but its differences are about as far off as the measured ones are large. Against 19 etch rates of Si, Ge and their compounds, each taken as one site's barrier, it's 27 kJ/mol (30%) off, and orders only 16 of 21 clear pairs rightly, so it doesn't predict selectivities. Its 22 activation energies are 30 kJ/mol (51%) too low on average. No molecule tested an oxidation, fluoride's attack on Si, or any bond of Si or Ge but Si–O, and nothing tested HfO₂, ZrO₂, a low-k film or any III–V compound but AlN. For Si–Si and Si–H bonds, ωB97M-V's barriers are 4 kJ/mol (5%) off on average against five etch rates of silicon, in baths with no oxidant. In our own tests, three new searches in place of the one, with an earlier and less thorough way of following them up, moved 102 barriers by 4 kJ/mol (6%) on average, 13 of them by over 10, and by at most 26. Converging and vibrating the structures again in a triple-zeta basis on every atom moved 21 smaller cases' barriers by 1.2 kJ/mol (1.4%) on average, and by at most 4. The forces leave out the grid's response. Adding it, on a finer grid, moved 34 structures' free energies by 0.3 kJ/mol on average (0.4% of a typical barrier), and by at most 3.", "separate_reactants": {"about": "The zero of every level is the cluster alone at 1 mol/L, and the etchant together with its waters at 1 mol/L, each in the continuum.", "cluster": {"centre": "Si2", "centre's_charge": 0.85, "centre's_neighbours": [{"atoms": "Si2–Si3", "group": "Si(F)(F)(F), which leaves", "length_ang": 2.35, "bond_order": 0.88, "charge": 1.65}, {"atoms": "Si2–O1", "group": "OH", "length_ang": 1.651, "bond_order": 0.76, "charge": -0.91, "hydrogen_bonds_accepted": 0, "angle_from_the_leaving_atom": 109}, {"atoms": "Si2–H8", "group": "H", "length_ang": 1.481, "bond_order": 0.91, "charge": -0.15, "angle_from_the_leaving_atom": 107}, {"atoms": "Si2–H9", "group": "H", "length_ang": 1.476, "bond_order": 0.93, "charge": -0.13, "angle_from_the_leaving_atom": 108}], "highest_filled_eV": -10.71, "lowest_empty_eV": 0.582}, "etchant_with_its_waters": {"molecules": "F⁻ + 3 H₂O", "highest_filled_eV": -11.043, "imaginary_modes_counted_as_real_per_cm": ["44i"]}}, "mechanism": "associative: the centre takes a new group, and the bond breaks afterwards", "lowest_path_found": [{"point": "the reactants' complex", "molecules": "Si₂H₃OF₃ + F⁻ + 3 H₂O", "free_energy_at_25_C_kJ_per_mol": {"PBE0-D3(BJ)": 17.3, "CCSD(T)": 21.9, "ωB97M-V in C-PCM": 10.1}, "energy_without_thermal_terms_by_ωB97M-V_kJ_per_mol": -59.8, "centre": "Si2", "centre's_charge": 0.83, "centre's_neighbours": [{"atoms": "Si2–Si3", "group": "Si(F)(F)(F), which leaves", "length_ang": 2.345, "bond_order": 0.88, "charge": 1.6}, {"atoms": "Si2–O1", "group": "OH", "length_ang": 1.645, "bond_order": 0.78, "charge": -0.92, "hydrogen_bonds_accepted": 1, "angle_from_the_leaving_atom": 111}, {"atoms": "Si2–H12", "group": "H", "length_ang": 1.484, "bond_order": 0.9, "charge": -0.17, "angle_from_the_leaving_atom": 108}, {"atoms": "Si2–H13", "group": "H", "length_ang": 1.482, "bond_order": 0.91, "charge": -0.16, "angle_from_the_leaving_atom": 109}]}, {"point": "saddle 1", "what": "Between the two ends of its descents, Si2–F7 forms.", "unstable_mode_per_cm": "86i", "that_mode_mostly_changes": ["Si2–F7"], "free_energy_at_25_C_kJ_per_mol": {"PBE0-D3(BJ)": 36.2, "CCSD(T)": 36.5, "ωB97M-V in C-PCM": 23.6}, "energy_without_thermal_terms_by_ωB97M-V_kJ_per_mol": -48.3, "centre": "Si2", "centre's_charge": 0.86, "centre's_neighbours": [{"atoms": "Si2–Si3", "group": "Si(F)(F)(F), which leaves", "length_ang": 2.331, "bond_order": 0.88, "charge": 1.58}, {"atoms": "Si2–O1", "group": "OH", "length_ang": 1.667, "bond_order": 0.74, "charge": -0.91, "hydrogen_bonds_accepted": 0, "angle_from_the_leaving_atom": 124}, {"atoms": "Si2–F7", "group": "F", "length_ang": 2.257, "bond_order": 0.15, "charge": -0.67, "hydrogen_bonds_accepted": 2, "angle_from_the_leaving_atom": 78}, {"atoms": "Si2–H12", "group": "H", "length_ang": 1.505, "bond_order": 0.85, "charge": -0.22, "angle_from_the_leaving_atom": 100}, {"atoms": "Si2–H13", "group": "H", "length_ang": 1.481, "bond_order": 0.88, "charge": -0.19, "angle_from_the_leaving_atom": 110}]}, {"point": "intermediate 1", "what": "an adduct", "molecules": "Si₂H₃OF₄⁻ + 3 H₂O", "free_energy_at_25_C_kJ_per_mol": {"PBE0-D3(BJ)": 0.5, "CCSD(T)": 4.1, "ωB97M-V in C-PCM": -17.2}, "energy_without_thermal_terms_by_ωB97M-V_kJ_per_mol": -79.6, "centre": "Si2", "centre's_charge": 1.11, "centre's_neighbours": [{"atoms": "Si2–Si3", "group": "Si(F)(F)(F), which leaves", "length_ang": 2.574, "bond_order": 0.67, "charge": 1.35}, {"atoms": "Si2–O1", "group": "OH", "length_ang": 1.678, "bond_order": 0.69, "charge": -0.89, "hydrogen_bonds_accepted": 1, "angle_from_the_leaving_atom": 92}, {"atoms": "Si2–F7", "group": "F", "length_ang": 1.715, "bond_order": 0.43, "charge": -0.68, "hydrogen_bonds_accepted": 0, "angle_from_the_leaving_atom": 177}, {"atoms": "Si2–H12", "group": "H", "length_ang": 1.487, "bond_order": 0.84, "charge": -0.22, "angle_from_the_leaving_atom": 85}, {"atoms": "Si2–H13", "group": "H", "length_ang": 1.487, "bond_order": 0.83, "charge": -0.23, "angle_from_the_leaving_atom": 85}]}, {"point": "saddle 2", "what": "Between the two ends of its descents, Si2–Si3 breaks.", "unstable_mode_per_cm": "41i", "that_mode_mostly_changes": ["Si2–Si3"], "free_energy_at_25_C_kJ_per_mol": {"PBE0-D3(BJ)": 12.0, "CCSD(T)": 15.1, "ωB97M-V in C-PCM": -11.5}, "energy_without_thermal_terms_by_ωB97M-V_kJ_per_mol": -75.2, "centre": "Si2", "centre's_charge": 1.29, "centre's_neighbours": [{"atoms": "Si2–Si3", "group": "Si(F)(F)(F), which leaves", "length_ang": 3.044, "bond_order": 0.35, "charge": 1.13}, {"atoms": "Si2–O1", "group": "OH", "length_ang": 1.65, "bond_order": 0.74, "charge": -0.91, "hydrogen_bonds_accepted": 1, "angle_from_the_leaving_atom": 87}, {"atoms": "Si2–F7", "group": "F", "length_ang": 1.664, "bond_order": 0.52, "charge": -0.64, "hydrogen_bonds_accepted": 0, "angle_from_the_leaving_atom": 175}, {"atoms": "Si2–H12", "group": "H", "length_ang": 1.472, "bond_order": 0.86, "charge": -0.2, "angle_from_the_leaving_atom": 79}, {"atoms": "Si2–H13", "group": "H", "length_ang": 1.472, "bond_order": 0.86, "charge": -0.21, "angle_from_the_leaving_atom": 77}]}, {"point": "intermediate 2", "what": "an intermediate with the bond broken and a new group on the centre", "molecules": "SiF₃⁻ + SiH₃OF + 3 H₂O", "free_energy_at_25_C_kJ_per_mol": {"PBE0-D3(BJ)": 9.2, "CCSD(T)": 4.5, "ωB97M-V in C-PCM": -19.9}, "energy_without_thermal_terms_by_ωB97M-V_kJ_per_mol": -89.1, "centre": "Si2", "centre's_charge": 1.44, "centre's_neighbours": [{"atoms": "Si2–Si3", "group": "Si(F)(F)(F), which leaves", "length_ang": 4.467, "bond_order": 0, "charge": 0.96}, {"atoms": "Si2–O1", "group": "OH", "length_ang": 1.629, "bond_order": 0.8, "charge": -0.92, "hydrogen_bonds_accepted": 1, "angle_from_the_leaving_atom": 74}, {"atoms": "Si2–F7", "group": "F", "length_ang": 1.634, "bond_order": 0.59, "charge": -0.61, "hydrogen_bonds_accepted": 0, "angle_from_the_leaving_atom": 174}, {"atoms": "Si2–H12", "group": "H", "length_ang": 1.471, "bond_order": 0.88, "charge": -0.2, "angle_from_the_leaving_atom": 81}, {"atoms": "Si2–H13", "group": "H", "length_ang": 1.473, "bond_order": 0.88, "charge": -0.2, "angle_from_the_leaving_atom": 70}]}, {"point": "held point 1", "what": "No lower saddle was found for this part, in which Si2–O9 forms. In its place this is the structure relaxed with Si2–O9 held apart, from which DFT falls to the bonded side when it's let go.", "force_left_on_that_bond_eV_per_ang": 0.03, "free_energy_at_25_C_kJ_per_mol": {"PBE0-D3(BJ)": 15.5, "CCSD(T)": 7.3, "ωB97M-V in C-PCM": -14.5}, "energy_without_thermal_terms_by_ωB97M-V_kJ_per_mol": -80.8, "note": "By ωB97M-V, with the thermal terms, it lies under a neighbouring minimum, and so is no barrier from that side.", "centre": "Si2", "centre's_charge": 1.45, "centre's_neighbours": [{"atoms": "Si2–Si3", "group": "Si(F)(F)(F), which leaves", "length_ang": 4.853, "bond_order": 0, "charge": 0.97}, {"atoms": "Si2–O1", "group": "OH", "length_ang": 1.635, "bond_order": 0.78, "charge": -0.9, "hydrogen_bonds_accepted": 1, "angle_from_the_leaving_atom": 50}, {"atoms": "Si2–F7", "group": "F", "length_ang": 1.629, "bond_order": 0.6, "charge": -0.6, "hydrogen_bonds_accepted": 0, "angle_from_the_leaving_atom": 125}, {"atoms": "Si2–O9", "group": "OH₂", "length_ang": 3.369, "bond_order": 0.03, "charge": -0.85, "hydrogen_bonds_accepted": 0, "angle_from_the_leaving_atom": 57}, {"atoms": "Si2–H12", "group": "H", "length_ang": 1.472, "bond_order": 0.88, "charge": -0.2, "angle_from_the_leaving_atom": 63}, {"atoms": "Si2–H13", "group": "H", "length_ang": 1.47, "bond_order": 0.89, "charge": -0.19, "angle_from_the_leaving_atom": 129}]}, {"point": "intermediate 3", "what": "an intermediate with the bond broken and a new group on the centre", "molecules": "SiH₅O₂F + SiF₃⁻ + 2 H₂O", "free_energy_at_25_C_kJ_per_mol": {"PBE0-D3(BJ)": 18.1, "CCSD(T)": 13.3, "ωB97M-V in C-PCM": -14.5}, "energy_without_thermal_terms_by_ωB97M-V_kJ_per_mol": -92.3, "centre": "Si2", "centre's_charge": 1.41, "centre's_neighbours": [{"atoms": "Si2–Si3", "group": "Si(F)(F)(F), which leaves", "length_ang": 5.055, "bond_order": 0, "charge": 0.96}, {"atoms": "Si2–O1", "group": "OH", "length_ang": 1.667, "bond_order": 0.72, "charge": -0.9, "hydrogen_bonds_accepted": 1, "angle_from_the_leaving_atom": 50}, {"atoms": "Si2–F7", "group": "F", "length_ang": 1.681, "bond_order": 0.52, "charge": -0.65, "hydrogen_bonds_accepted": 0, "angle_from_the_leaving_atom": 140}, {"atoms": "Si2–O9", "group": "OH₂", "length_ang": 2.132, "bond_order": 0.29, "charge": -0.73, "hydrogen_bonds_accepted": 0, "angle_from_the_leaving_atom": 45}, {"atoms": "Si2–H12", "group": "H", "length_ang": 1.474, "bond_order": 0.87, "charge": -0.22, "angle_from_the_leaving_atom": 86}, {"atoms": "Si2–H13", "group": "H", "length_ang": 1.473, "bond_order": 0.86, "charge": -0.23, "angle_from_the_leaving_atom": 116}]}, {"point": "saddle 3", "what": "Between the two ends of its descents, Si3–O8 forms and H18 moves from O10 to Si3.", "unstable_mode_per_cm": "1132i", "that_mode_mostly_changes": ["O10–H18", "Si3–H18"], "free_energy_at_25_C_kJ_per_mol": {"PBE0-D3(BJ)": 15.4, "CCSD(T)": 18.7, "ωB97M-V in C-PCM": -8.1}, "energy_without_thermal_terms_by_ωB97M-V_kJ_per_mol": -62.6, "centre": "Si2", "centre's_charge": 1.4, "centre's_neighbours": [{"atoms": "Si2–Si3", "group": "Si(F)(F)(F), which leaves", "length_ang": 4.139, "bond_order": 0, "charge": 1.37}, {"atoms": "Si2–O1", "group": "OH", "length_ang": 1.699, "bond_order": 0.66, "charge": -0.88, "hydrogen_bonds_accepted": 1, "angle_from_the_leaving_atom": 68}, {"atoms": "Si2–F7", "group": "F", "length_ang": 1.748, "bond_order": 0.45, "charge": -0.68, "hydrogen_bonds_accepted": 0, "angle_from_the_leaving_atom": 138}, {"atoms": "Si2–O10", "group": "OH₂", "length_ang": 1.841, "bond_order": 0.47, "charge": -0.81, "hydrogen_bonds_accepted": 0, "angle_from_the_leaving_atom": 42}, {"atoms": "Si2–H12", "group": "H", "length_ang": 1.484, "bond_order": 0.84, "charge": -0.25, "angle_from_the_leaving_atom": 70}, {"atoms": "Si2–H13", "group": "H", "length_ang": 1.485, "bond_order": 0.85, "charge": -0.24, "angle_from_the_leaving_atom": 131}], "other_changing_bonds": [{"atoms": "Si3–H18", "length_ang": 1.783, "bond_order": 0.57}, {"atoms": "O10–H18", "length_ang": 1.247, "bond_order": 0.34}]}, {"point": "the products' complex", "molecules": "SiHF₃ + SiH₂OF⁻ + 3 H₂O", "free_energy_at_25_C_kJ_per_mol": {"PBE0-D3(BJ)": -55.6, "CCSD(T)": -75.3, "ωB97M-V in C-PCM": -77.3}, "energy_without_thermal_terms_by_ωB97M-V_kJ_per_mol": -144.4, "centre": "Si2", "centre's_charge": 1.39, "centre's_neighbours": [{"atoms": "Si2–Si3", "group": "SiH(F)(F)(F), which leaves", "length_ang": 3.91, "bond_order": 0, "charge": 1.86}, {"atoms": "Si2–O1", "group": "O", "length_ang": 1.58, "bond_order": 1.03, "charge": -1.08, "hydrogen_bonds_accepted": 2}, {"atoms": "Si2–F7", "group": "F", "length_ang": 1.659, "bond_order": 0.54, "charge": -0.6, "hydrogen_bonds_accepted": 0}, {"atoms": "Si2–H12", "group": "H", "length_ang": 1.488, "bond_order": 0.85, "charge": -0.23}, {"atoms": "Si2–H13", "group": "H", "length_ang": 1.488, "bond_order": 0.84, "charge": -0.24}]}], "barrier": {"at_25_C_kJ_per_mol": {"ωB97M-V": 24.8, "PBE0-D3(BJ)": 36.2, "r²SCAN-D4": 23.8, "LC-ωPBE-D3(BJ)": 36.3, "CCSD(T)": 36.5, "ωB97M-V in C-PCM": 23.6}, "range_over_the_methods_kJ_per_mol": 12.9, "that_range_as_percent_of_ωB97M-V's_barrier": 52, "by_ωB97M-V_it_runs": "from the separate reactants to saddle 1", "its_parts_by_ωB97M-V_kJ_per_mol": {"energy_in_a_vacuum": -109.8, "the_continuum": 61.5, "zero_point_energy": 13.4, "thermal_enthalpy": -3.1, "minus_T_times_entropy": 62.8}, "the_same_rise_by_the_structures'_B3LYP-D4_kJ_per_mol": 34.0}, "rates": [{"celsius": 25, "barrier_by_ωB97M-V_kJ_per_mol": 24.8, "log10_of_the_rate_per_second_with_1_mol_per_L_of_etchant": {"ωB97M-V": 8.5, "PBE0-D3(BJ)": 6.4, "r²SCAN-D4": 8.6, "LC-ωPBE-D3(BJ)": 6.4, "CCSD(T)": 6.4, "ωB97M-V in C-PCM": 8.7}, "log10_of_the_dilute_rate_constant_from_the_separate_reactants_by_ωB97M-V_L_per_mol_s": 8.5}, {"celsius": 80, "barrier_by_ωB97M-V_kJ_per_mol": 36.0, "log10_of_the_rate_per_second_with_1_mol_per_L_of_etchant": {"ωB97M-V": 7.5, "PBE0-D3(BJ)": 5.9, "r²SCAN-D4": 7.7, "LC-ωPBE-D3(BJ)": 5.8, "CCSD(T)": 5.8, "ωB97M-V in C-PCM": 7.7}}], "net_reaction": {"about": "That bond's reaction with the neutral reagent, between separate molecules in the continuum with no explicit water, each at 1 mol/L but for water, which is pure. Against eight measured equilibria, ωB97M-V's net reactions are 28 kJ/mol (109%) too favourable for the four in which HF replaces a borate's OH, and 6 (47%) off on average for the rest. Against the NBS tables (Wagman et al., J. Phys. Chem. Ref. Data 11, Suppl. 2, 1982), ωB97M-V in SMD hydrates a lone HF 14 kJ/mol (43%) too weakly, and a water 4 kJ/mol (16%) too strongly, which by itself makes the side with HF too high.", "smiles": "F + O[SiH2][Si](F)(F)F >> F[SiH](F)F + O[SiH2]F", "free_energy_at_25_C_kJ_per_mol": {"ωB97M-V": -162.9, "PBE0-D3(BJ)": -142.1, "CCSD(T)": -162.2, "ωB97M-V in C-PCM": -164.3}, "energy_without_thermal_terms_by_ωB97M-V_kJ_per_mol": -156.6}, "other_saddles_or_held_points": {"about": "These are the structures' own B3LYP-D4 energies, with no thermal terms, above the reactants' complex. None is on the paths above.", "list": [{"between": ["intermediate 2", "a side reaction's product"], "is_a_saddle": true, "energy_kJ_per_mol": 5.1, "changing_bonds_ang": ["O–H 1.23", "Si–H 1.79"]}, {"between": ["intermediate 3", "a side reaction's product"], "is_a_saddle": true, "energy_kJ_per_mol": 12.8, "changing_bonds_ang": ["Si–H 1.77", "O–H 1.26"]}, {"between": ["intermediate 1", "a side reaction's product"], "is_a_saddle": true, "energy_kJ_per_mol": 20.8, "changing_bonds_ang": ["Si–F 2.10", "Si–F 2.83"]}, {"between": ["intermediate 2", "an intermediate with the bond broken and a new group on the centre"], "is_a_saddle": true, "energy_kJ_per_mol": 23.5, "changing_bonds_ang": ["O–H 1.46", "O–H 1.05", "O–H 1.27", "O–H 1.16"]}, {"between": ["the products' complex", "intermediate 2"], "is_a_saddle": true, "energy_kJ_per_mol": 40.2, "changing_bonds_ang": ["O–H 1.53", "Si–H 1.92", "O–H 1.03", "O–H 1.45", "O–H 1.06", "O–H 1.15"]}, {"between": ["an intermediate with the bond broken and a new group on the centre", "a side reaction's product"], "is_a_saddle": true, "energy_kJ_per_mol": 40.6, "changing_bonds_ang": ["Si–H 1.86", "O–H 1.19"]}]}, "starts_in_the_search": 8906, "series": ["SiH₂(OH) bound to a substituted Si, in which what changes is the group that leaves", "SiH₂(OH)–SiF₃ with each etchant"], "structures_ang": {"the separate cluster": ["O 0.726 1.926 -0.126", "Si 1.017 0.336 0.210", "Si -0.917 -0.915 -0.255", "F -1.420 -0.778 -1.772", "F -0.752 -2.492 -0.010", "F -2.179 -0.480 0.635", "H 0.068 2.417 0.393", "H 1.367 0.093 1.629", "H 2.088 -0.108 -0.704"], "the reactants' complex": ["O -0.680 0.065 -1.634", "Si 0.527 -1.052 -1.668", "Si 1.223 -1.581 0.508", "F 0.431 -0.947 1.758", "F 2.798 -1.610 0.851", "F 0.872 -3.159 0.735", "F -0.224 2.200 -0.397", "O -2.778 -0.483 0.251", "O -1.795 1.758 1.647", "O 1.833 0.850 0.353", "H -0.514 0.961 -1.181", "H 1.723 -0.602 -2.423", "H -0.032 -2.270 -2.300", "H -2.509 0.260 0.837", "H -2.155 -0.399 -0.498", "H -1.167 1.969 0.903", "H -1.229 1.497 2.388", "H 1.095 1.472 0.091", "H 2.582 1.071 -0.221"], "saddle 1": ["O -0.131 -1.407 -1.941", "Si -0.828 -1.481 -0.430", "Si -1.398 0.397 0.827", "F -2.837 1.094 0.563", "F -0.413 1.594 1.280", "F -1.692 -0.253 2.306", "F 1.196 -0.673 0.157", "O 1.898 -0.905 2.675", "O 1.743 1.474 -1.213", "O -0.989 1.566 -1.387", "H 0.792 -1.112 -1.912", "H -2.202 -1.924 -0.855", "H -0.382 -2.577 0.462", "H 1.065 -0.938 3.167", "H 1.624 -0.821 1.725", "H 1.643 0.645 -0.672", "H 2.218 1.202 -2.013", "H -0.004 1.640 -1.449", "H -1.304 2.478 -1.289"], "intermediate 1": ["O -0.067 -0.961 -0.365", "Si -1.725 -1.217 -0.348", "Si -2.192 1.206 -1.084", "F -3.807 1.542 -1.143", "F -1.750 1.730 -2.585", "F -1.682 2.504 -0.192", "F -1.501 -2.847 0.135", "O 1.783 -1.783 1.434", "O 1.118 1.484 -0.637", "O 3.043 0.643 1.134", "H 0.281 -0.050 -0.523", "H -2.440 -1.594 -1.596", "H -2.534 -0.881 0.854", "H 2.286 -2.522 1.061", "H 1.072 -1.592 0.769", "H 1.830 1.285 0.022", "H 0.598 2.201 -0.241", "H 3.033 1.101 1.988", "H 2.654 -0.250 1.315"], "saddle 2": ["O 0.122 -1.404 -0.642", "Si -1.505 -1.639 -0.783", "Si -1.771 1.389 -0.629", "F -1.452 2.138 0.837", "F -3.226 2.158 -0.940", "F -0.809 2.415 -1.571", "F -1.491 -3.303 -0.815", "O 1.206 -1.384 1.914", "O 1.537 0.804 -1.184", "O 2.219 1.134 1.455", "H 0.564 -0.547 -0.897", "H -2.117 -1.350 -2.090", "H -2.310 -1.430 0.431", "H 1.893 -2.062 2.004", "H 0.830 -1.516 1.013", "H 1.808 1.034 -0.260", "H 0.978 1.544 -1.478", "H 1.652 1.772 1.914", "H 1.873 0.246 1.719"], "intermediate 2": ["O -0.923 1.205 0.163", "Si -1.320 1.925 -1.243", "Si 1.445 -1.416 -2.313", "F 2.352 -1.084 -0.904", "F 0.205 -2.248 -1.483", "F 0.643 0.073 -2.316", "F -2.458 3.048 -0.902", "O -1.336 -1.332 0.642", "O 0.560 -1.315 2.651", "O 1.663 0.705 1.128", "H -0.847 -1.739 -0.101", "H -0.192 2.710 -1.770", "H -1.968 1.010 -2.198", "H 1.021 -0.558 2.210", "H -1.158 0.236 0.331", "H 0.246 -0.963 3.497", "H -0.724 -1.419 1.415", "H 1.994 0.135 0.406", "H 0.800 1.027 0.788"], "held point 1": ["O -1.114 -0.358 -1.004", "Si -0.241 -0.574 -2.370", "Si -0.165 3.065 0.841", "F 0.128 1.985 2.124", "F 1.117 2.502 -0.123", "F -1.337 2.055 0.094", "F -1.281 -0.703 -3.617", "O -1.220 -2.142 1.117", "O 2.264 -0.110 -0.166", "O 0.900 -0.723 2.208", "H -1.216 0.542 -0.614", "H 0.608 0.587 -2.681", "H 0.444 -1.873 -2.299", "H 1.825 -0.419 0.659", "H -1.282 -1.549 0.335", "H -2.069 -2.044 1.575", "H 1.946 0.807 -0.254", "H 0.575 0.195 2.273", "H 0.121 -1.244 1.902"], "intermediate 3": ["O -1.144 -0.209 -1.174", "Si 0.140 -0.700 -2.116", "Si -0.127 3.001 1.316", "F 0.536 1.893 2.427", "F 1.079 2.746 0.131", "F -1.203 1.868 0.629", "F -0.803 -1.444 -3.291", "O -1.441 -1.961 1.015", "O 1.479 0.146 -0.690", "O 0.976 -0.812 1.771", "H -1.021 0.535 -0.551", "H 0.768 0.305 -2.992", "H 0.845 -1.921 -1.689", "H 1.363 -0.259 0.218", "H -1.510 -1.400 0.212", "H -2.217 -1.733 1.549", "H 1.405 1.112 -0.538", "H 0.777 0.063 2.156", "H 0.095 -1.229 1.615"], "saddle 3": ["O 0.351 -1.587 -0.252", "Si -1.270 -1.505 -0.756", "Si -0.475 1.114 2.349", "F 0.551 2.392 2.511", "F -1.597 1.510 3.487", "F 0.369 -0.033 3.176", "F -1.312 -3.232 -1.022", "O 2.194 0.401 -0.108", "O 0.604 1.834 -1.807", "O -1.270 0.312 -0.460", "H 0.717 -2.484 -0.285", "H -2.330 -1.618 0.276", "H -1.558 -1.261 -2.192", "H 1.566 -0.365 -0.139", "H 3.033 0.056 -0.447", "H 0.774 1.567 -2.723", "H 1.306 1.384 -1.273", "H -0.984 0.665 0.701", "H -0.669 0.848 -1.036"], "the products' complex": ["O -0.343 -0.584 1.765", "Si -1.005 0.761 2.265", "Si -0.138 1.658 -1.441", "F 0.945 2.022 -0.333", "F -1.107 2.912 -1.600", "F 0.685 1.591 -2.809", "F -1.534 1.682 0.990", "O 1.939 -0.846 0.505", "O 1.008 -2.128 -1.714", "O -1.407 -2.165 -0.153", "H -0.834 0.408 -1.232", "H -2.247 0.582 3.065", "H -0.079 1.686 2.972", "H 2.320 0.035 0.379", "H 1.416 -1.607 -0.975", "H 1.028 -1.538 -2.483", "H 1.081 -0.695 1.017", "H -0.663 -2.197 -0.789", "H -1.065 -1.577 0.573"]}, "run_times": ["search by a learned potential (OrbMol-v2) plus a model of solvation, 2 runs (10 to 19 atoms): 170 to 523 s each on 16 vCPUs (AMD EPYC, Intel Xeon).", "convergence of saddles, with the descents to their ends, by B3LYP-D4 in C-PCM water, in PySCF, 7 runs (19 atoms): 229 to 1,130 s each on 8 vCPUs (AMD EPYC, Intel Xeon).", "relaxation of the lowest candidates by B3LYP-D4 in C-PCM water, in PySCF, 6 runs (19 atoms): 30 to 996 s each on 8 vCPUs (AMD EPYC, Intel Xeon).", "vibrations by B3LYP-D4 in C-PCM water, in PySCF, 9 runs (19 atoms): 285 to 453 s each on 16 vCPUs (AMD EPYC, Intel Xeon).", "def2-TZVPD single points in PySCF, in four functionals in SMD water, and in ωB97M-V also in C-PCM and a vacuum, 15 runs (2 to 19 atoms): 11 to 613 s each on 4 vCPUs (AMD EPYC, Intel Xeon).", "search by a learned potential (OrbMol-v2) plus a model of solvation, 4 runs (2 to 9 atoms): 11 to 172 s each on 4 vCPUs (AMD EPYC).", "relaxation of the lowest candidates by B3LYP-D4 in C-PCM water, in PySCF, 5 runs (2 to 10 atoms): 12 to 149 s each on 4 vCPUs (AMD EPYC, Intel Xeon).", "vibrations by B3LYP-D4 in C-PCM water, in PySCF, 5 runs (2 to 10 atoms): 7 to 118 s each on 4 vCPUs (AMD EPYC, Intel Xeon)."]}